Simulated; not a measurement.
{"formula": "AgBiOS", "space_group": "P4/nmm", "property": "band gap", "method": {"name": "HSE06, without phonons or spin–orbit coupling, but for the values that name the coupling", "program": "dft", "known_error": "In our tests on 56 compounds of Tl, Pb or Bi, HSE06 without spin–orbit coupling missed the measured gap by 0.5 eV on average, and was usually too wide."}, "notes": ["HSE06's band edges were sought on its k-mesh, at points where the ground state's bands lie at or near their edges, and where its own levels pointed to a narrower gap. So a place that symmetry doesn't fix is usually taken from those bands, and is only rough.", "The change that spin–orbit coupling makes to the gap is from HSE06 made self-consistent with it.", "In our tests on 16 gaps under 4 eV, HSE06 with the coupling was 0.2 eV narrower than measured on average, and it can be 1 eV narrower in an ionic crystal.", "Coordinates of k are in the reciprocal axes of the conventional cell."], "values": {"band_gap_eV": 1.37, "gap_type": "indirect", "valence_top_at": "near k = (0.19, 0.19, 0)", "conduction_bottom_at": "Z", "least_direct_gap_eV": 1.7, "least_direct_gap_at": "Z", "band_gap_with_spin_orbit_eV": 1.12, "least_direct_gap_with_spin_orbit_eV": 1.43}, "measured": ["Measured: band gap 1.5 eV (tetragonal ZrSiCuAs type, powder, diffuse reflectance UV-Vis)."], "structure": {"origin_choice": 2, "cell": {"a": 3.941, "c": 9.201}, "sites": [["Ag", "2a", 0.75, 0.25, 0], ["Bi", "2c", 0.25, 0.25, 0.3648], ["O", "2b", 0.75, 0.25, 0.5], ["S", "2c", 0.25, 0.25, 0.8015]], "relaxed_in": "r²SCAN", "starting_structure": "a calculated one, made by putting other elements into a structure from the Materials Project or the Crystallography Open Database and relaxing it with the learned potential PET-OMat"}, "ground_state": {"method": "r²SCAN", "program": "dft", "energy_above_hull_meV_per_atom": 11, "band_gap_eV": 0.9, "band_gap_with_spin_orbit_eV": 0.68, "magnetic_order": "none"}, "notes_on_the_results": {"notes": ["The remaining notes are on the crystal's structure and ground state.", "The crystal lies 11 meV per atom above another structure of this formula, one from our own calculations in space group Pcca."]}, "run_times": {"this_property": ["HSE06 single point with band energies, 2 runs (8 atoms): 10 s (36 k-points, bands at 2 k-points) and 32 s (147 k-points, bands at 4 k-points) on 16 vCPUs.", "HSE06 single point (8 atoms, 147 k-points): 22 s on 16 vCPUs (AMD EPYC).", "HSE06+SOC single point with band energies (8 atoms, 36 k-points, bands at 2 k-points): 63 s on 16 vCPUs (AMD EPYC).", "Together these used 34 vCPU-minutes."]}}